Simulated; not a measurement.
{"formula": "Mg2SnGeN4", "space_group": "Pmn2_1", "property": "large polarons", "method": {"name": "r²SCAN, by Fröhlich's model and Feynman's solution of it, from the band masses, the Born charges and the vibrations at Γ", "program": "dft", "known_error": "In our tests on six simple semiconductors and halides, the electrons' coupling lay within 20% of the value that follows from measurements in five (listed by Devreese, arXiv:cond-mat/0004497) and was half of it in CuCl (whose measured phonon we took from memory), and holes, edges of d or f bands and compounds of Pb, Bi or Po weren't tested."}, "notes": ["Spin–orbit coupling is left out. Where an edge is made of the levels of Sn, other than s levels, it can change that carrier's mass severalfold, and the other values change with the mass.", "Masses are in electron masses, at the polar phonons' energy from each band edge, and α is the Fröhlich coupling. The model leaves out short-range forces, which can trap a carrier whatever its α.", "The remaining notes are on the crystal's structure and ground state.", "The gap in r²SCAN is typically 20 to 30% too narrow, by our tests."], "structure": {"cell": {"a": 6.532, "b": 5.856, "c": 5.329}, "sites": [["Mg", "4b", 0.249, 0.1658, 0], ["Sn", "2a", 0, 0.3462, 0.4962], ["Ge", "2a", 0, 0.6665, 0.9935], ["N", "2a", 0, 0.364, 0.1066], ["N", "2a", 0, 0.6693, 0.6445], ["N", "4b", 0.2337, 0.824, 0.1063]], "relaxed_in": "r²SCAN", "starting_structure": "a calculated one from the Alexandria database"}, "values": {"electron_frohlich_coupling": 0.493, "electron_polaron_binding_meV": 43, "electron_polaron_mass_m_e": 0.23, "hole_frohlich_coupling": 1.79, "hole_polaron_binding_meV": 158, "hole_polaron_mass_m_e": 3.3, "mean_longitudinal_polar_phonon_meV": 86}, "ground_state": {"method": "r²SCAN", "program": "dft", "energy_above_hull_meV_per_atom": 19, "magnetic_order": "none"}, "notes_on_the_results": {"notes": ["ε∞ is 5.12 and ε₀ is 9.18, and 1/ε∞ − 1/ε₀, as a mean over directions, is 0.0860. The longitudinal polar modes that screen most lie between 75 and 95 meV.", "Electrons, at Γ: the conductivity mass is 0.21, and α uses ⟨√m⟩² = 0.21. Summed over the polar modes, α is 0.49, and with a mean phonon of 86 meV the length √(ħ/2mω) is 14.7 Å. The polaron is bound by 42.8 meV, and its mass is 0.23.", "Holes, at Γ: the conductivity mass is 2.0, and α uses ⟨√m⟩² = 2.7. Summed over the polar modes, α is 1.79, and with a mean phonon of 86 meV the length √(ħ/2mω) is 4.1 Å. The polaron is bound by 158 meV, and its mass is 3.3. With the band's anisotropy, the coupling adds to the polaron's mass, to first order, as α = 2.51 would in a round band. By direction and band, the masses run from about 1.0 to 11 or more, so one mass stands for them only roughly. So heavy a carrier, with so short a length, may really be a small polaron, which this model doesn't describe. Many carriers would lie further from the edge than the band was followed, so the conductivity mass and the polaron's mass are rough.", "Each band within 0.12 eV of an edge is calculated out to 0.4 Å⁻¹ from it, and interpolated smoothly between the calculated directions. The conductivity mass is from the carriers' mean squared speed in those bands, by Boltzmann's weights. Their kT is set to two fifths of the phonons' energy, so that a parabolic band's current would be carried at that energy.", "For the coupling and the range of masses, a band is taken as a parabola in each direction, which understates α and the polaron's mass where it flattens further out. Where it doesn't reach the phonons' energy, the parabola is fitted where it comes nearest to that, and is rough. In the coupling, a split-off band counts by its Boltzmann factor at 300 K, or is left out if it's over 0.04 eV away and flat in some direction. A polaron's mass is the conductivity mass times the factor that Feynman's whole solution gives for the ellipsoid that best fits its band."]}, "run_times": {"this_property": ["r²SCAN DFPT Γ-point phonons, permittivity and Born charges with their ground state (16 atoms, 72 k-points, further k-points of its own for the field's response): 74 s on 16 vCPUs (AMD EPYC).", "r²SCAN single point with band energies, 9 runs (16 atoms, 48 k-points): from 9 s (bands at 4 k-points) to 21 s (bands at 6 k-points) on 4 vCPUs, summing to 2.1 min.", "Together these used 28 vCPU-minutes."]}}